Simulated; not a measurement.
{"formula": "SrSb2", "space_group": "P2_1/m", "property": "Seebeck coefficient against doping and temperature", "of": {"carriers": "holes"}, "method": {"name": "Boltzmann equation at a constant relaxation time, on HSE06's bands with spin–orbit coupling, as our own script fitted them to its levels and r²SCAN's", "program": "The DFT code and BoltzTraP2 26.3.1", "known_error": "In our tests on five undoped semimetals at 300 K, it had the wrong sign in two, and missed the measured coefficients by 8 to 79 μV/K, while it gave another, Fe₂VAl, a false gap of about 1 eV. In later tests with the DFT code on ScAs and WSi₂, whose bands overlap by over 1 eV, it had the right signs, and missed their small coefficients by up to 7 μV/K. In our tests on 16 doped crystals with gaps under 1 eV in r²SCAN, it missed 66 measured coefficients by 20 μV/K in the median, and nine in ten by under 70."}, "notes": ["BoltzTraP2 interpolated the bands from 588 k-points that symmetry leaves distinct, and misses further points near the edges by about 4 meV.", "Each mass is that of one parabolic band with as many holes and the same conductivity or Seebeck coefficient. Those are of the holes alone, and count the undoped crystal's own among them.", "The values without an axis are for grains of all orientations side by side. In so low a symmetry the axes are the conductivity's principal ones, which are found anew at each doping and temperature.", "While one sign of carrier conducts, the coefficient depends on how the relaxation time changes with energy, and not on its length. The second set of values has scattering in proportion to the density of states, which in doped crystals missed measurements by more, nearly always falling short, and sometimes had the wrong sign.", "Doping only moves the Fermi level in the static crystal's bands, which is crude at 10²¹ per cm³. Phonon drag and polarons are left out, and whether the crystal can be so doped or so heated isn't calculated."], "caution": "Some of these results are doubtful; see the notes after them.", "values": {"net_doping_per_cm3": [1e+18, 1e+19, 1e+20, 1e+21], "seebeck_coefficient_microvolt_per_K": {"300 K": [120, 135, 62, 22], "600 K": [-9, 54, 117, 42], "900 K": [-39, -19, 102, 61]}, "seebeck_coefficient_with_scattering_by_density_of_states_microvolt_per_K": {"300 K": [126, 50, -10, 8], "600 K": [73, 68, 12, 11], "900 K": [50, 50, 33, 12]}, "seebeck_coefficient_by_axis_microvolt_per_K": {"best conducting": {"300 K": [166, 124, 57, 23], "600 K": [29, 78, 112, 45], "900 K": [-13, 6, 108, 66]}, "second": {"300 K": [36, 158, 71, 13], "600 K": [-77, 7, 122, 30], "900 K": [-94, -72, 82, 46]}, "third": {"300 K": [15, 167, 64, 29], "600 K": [-11, 52, 133, 50], "900 K": [-7, 11, 122, 65]}}, "conductivity_over_relaxation_time_1e18_per_ohm_m_s": {"300 K": [0.63, 2.4, 11, 53], "600 K": [3.3, 3.6, 10, 51], "900 K": [8.1, 8.1, 11, 48]}, "conductivity_over_relaxation_time_by_axis_1e18_per_ohm_m_s": {"best conducting": {"300 K": [1.3, 4.9, 19, 88], "600 K": [5.6, 6.3, 18, 85], "900 K": [13, 13, 19, 82]}, "second": {"300 K": [0.44, 1.6, 10, 41], "600 K": [3.1, 3.2, 9.3, 39], "900 K": [8.1, 8.0, 9.9, 37]}, "third": {"300 K": [0.19, 0.67, 4.2, 29], "600 K": [1.2, 1.3, 4.0, 27], "900 K": [3.2, 3.2, 4.6, 25]}}, "undoped_seebeck_coefficient_microvolt_per_K": {"300 K": 42, "600 K": -17, "900 K": -42}, "undoped_seebeck_coefficient_with_scattering_by_density_of_states_microvolt_per_K": {"300 K": 122, "600 K": 74, "900 K": 50}, "undoped_seebeck_coefficient_by_axis_microvolt_per_K": {"best conducting": {"300 K": 124, "600 K": 22, "900 K": -15}, "second": {"300 K": -88, "600 K": -86, "900 K": -96}, "third": {"300 K": -86, "600 K": -19, "900 K": -10}}, "undoped_conductivity_over_relaxation_time_1e18_per_ohm_m_s": {"300 K": 0.53, "600 K": 3.3, "900 K": 8.1}, "undoped_conductivity_over_relaxation_time_by_axis_1e18_per_ohm_m_s": {"best conducting": {"300 K": 0.98, "600 K": 5.5, "900 K": 13}, "second": {"300 K": 0.42, "600 K": 3.1, "900 K": 8.1}, "third": {"300 K": 0.19, "600 K": 1.2, "900 K": 3.2}}, "undoped_carriers_of_each_sign_per_cm3": {"300 K": 1.2e+18, "600 K": 1.3e+19, "900 K": 4.4e+19}, "fermi_level_below_the_valence_band_top_eV": {"300 K": [-0.01, 0.05, 0.19, 0.45], "600 K": [0.01, 0.03, 0.16, 0.45], "900 K": [0.04, 0.04, 0.13, 0.43]}, "conductivity_mass_in_electron_masses": {"300 K": [0.095, 0.12, 0.25, 0.53], "600 K": [0.18, 0.19, 0.27, 0.56], "900 K": [0.28, 0.28, 0.32, 0.59]}, "seebeck_mass_in_electron_masses": {"300 K": [0.22, 0.26, 0.46, 0.72], "600 K": [0.35, 0.36, 0.5, 0.71], "900 K": [0.49, 0.5, 0.57, 0.69]}, "highest_power_factor_over_relaxation_time_1e10_W_per_m_K2_s": {"300 K": 5.7, "600 K": 17, "900 K": 27}, "doping_at_that_power_factor_per_cm3": {"300 K": 2e+20, "600 K": 3e+20, "900 K": 4e+20}, "seebeck_coefficient_at_that_power_factor_microvolt_per_K": {"300 K": 54, "600 K": 90, "900 K": 103}, "with_a_coefficient_of_at_least_100_microvolt_per_K": {"highest_power_factor_over_relaxation_time_1e10_W_per_m_K2_s": {"300 K": 4.4, "600 K": 17}, "doping_at_that_power_factor_per_cm3": {"300 K": 1e+19, "600 K": 2e+20}, "seebeck_coefficient_at_that_power_factor_microvolt_per_K": {"300 K": 128, "600 K": 101}}, "gap_of_these_bands_eV": 0.07}, "structure": {"cell": {"a": 4.908, "b": 4.296, "c": 9.224, "beta": 100.86}, "sites": [["Sr", "2e", 0.1016, 0.25, 0.2145], ["Sb", "2e", 0.4371, 0.25, 0.8909], ["Sb", "2e", 0.6883, 0.25, 0.4808]], "relaxed_in": "r²SCAN+rVV10", "starting_structure": "a calculated one from the Materials Project"}, "ground_state": {"method": "r²SCAN+rVV10", "program": "dft", "energy_above_hull_meV_per_atom": 0, "magnetic_order": "none"}, "notes_on_the_results": {"notes": ["The bands are r²SCAN's, corrected by a fit to HSE06's own levels at 76 k-points. Near the edges the fit misses a point that is left out of it by about 13 meV, on average.", "The bands have a gap of 0.07 eV, against a gap of 0.05 eV in r²SCAN with spin–orbit coupling. A narrow gap or an overlap can change much with the method, and these results with it. HSE06 was made self-consistent on a thin k-mesh, which can widen a narrow gap by about 0.05 eV.", "Within 0.3 eV of their top, the valence bands have maxima at a point near k = (0.5, 0.05, 0) (2 valleys) and at Γ (one valley, 0.18 eV lower). Here k is in the reciprocal axes of the conventional cell. Near the conduction band's bottom the fit misses one of HSE06's own levels by 36 meV. Valleys with a barrier of under 15 meV between them count as one.", "If the real crystal has a gap, even HSE06 may leave it too narrow or closed, since the structure was relaxed without one, which can move the bonds that set it.", "The undoped crystal's own electrons and holes change the coefficient by 10 μV/K or more up to 10¹⁸ per cm³ at 300 K, up to 10¹⁹ at 600 K and up to 10²⁰ at 900 K, and the second set's often at heavier doping and lower temperature too. Those values, of which some even have their sign reversed, hang on the gap, and on giving electrons and holes the same relaxation time.", "The undoped values hang on the gap, and the coefficient above all on the assumption that electrons and holes have the same relaxation time. At 600 and 900 K the two sets disagree even in its sign, so the bands alone don't settle it.", "The highest power factor is sought among the dopings of 10¹⁷ to 10²¹ per cm³ that give the coefficient the carriers' own sign, and leave the Fermi level within 0.5 eV of the gap. At 300 and 600 K its coefficient is under 100 μV/K in size, so the carriers' own conduction of heat would leave a poor thermoelectric.", "The remaining notes are on the crystal's structure and ground state.", "Learned potentials relaxed some other structures of this formula and put them higher, and DFT didn't calculate them, so one may still be lower.", "The ground state's bands, in r²SCAN+rVV10, touch or overlap only slightly, and that functional can close a real gap."]}, "run_times": {"this_property": ["r²SCAN single point, 2 runs (6 atoms): 7 s (48 k-points) and 12 s (216 k-points) on 4 vCPUs (AMD EPYC).", "r²SCAN single point with band energies, 2 runs (6 atoms, 147 k-points): 9 s (bands at 196 k-points) and 19 s (bands at 1,088 k-points) on 16 vCPUs (AMD EPYC).", "r²SCAN single point with band energies, 4 runs (6 atoms, 147 k-points): from 12 s (bands at 44 k-points) to 19 s (bands at 78 k-points) on 4 vCPUs (AMD EPYC), summing to 59 s.", "r²SCAN+SOC single point with band energies, 10 runs (6 atoms, 96 k-points): from 10 s (bands at 11 k-points) to 32 s (bands at 129 k-points) on 16 vCPUs (AMD EPYC), summing to 3.1 min.", "Gaussian-process model of a hybrid's correction to the bands, 4 runs: 1 to 2 s each on 4 vCPUs (AMD EPYC), summing to 5 s.", "HSE06+SOC single point with band energies, 3 runs (6 atoms, 24 k-points, light settings): from 93 s (bands at 20 k-points) to 2.2 min (bands at 25 k-points) on 16 vCPUs (AMD EPYC), summing to 5.7 min.", "BoltzTraP2, band interpolation and Boltzmann transport (6 atoms, 6 bands, 588 irreducible k-points): 30 s on 4 vCPUs (AMD EPYC).", "BoltzTraP2, band interpolation and search for valleys (6 atoms, 6 bands, 588 irreducible k-points): 26 s on 4 vCPUs (AMD EPYC).", "Together these used 2.6 vCPU-hours."]}}